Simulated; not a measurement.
{"formula": "C8H8N2S2", "space_group": "P2_1/c", "property": "electric field gradients and quadrupole couplings", "method": {"name": "r²SCAN+rVV10", "program": "dft", "known_error": "In our tests on 74 crystals, 83 quadrupole couplings of various elements lay typically 10% from the measured ones, and within 25% four times in five, though small ones can be far off."}, "notes": ["The gradients are for atoms at rest. Vzz is the tensor's principal value of largest size. A coupling is the size of eQVzz/h, for the isotope's tabulated quadrupole moment Q (Stone, IAEA, INDC(NDS)-0833, 2021). A site's number counts its element's sites in the structure's order.", "Our tests had no ²H, and no ¹⁴N in a molecule. Where water or a CH₃, NH₃ or NH₄ group turns, a measured coupling is an average, and can be far smaller.", "The remaining notes are on the crystal's structure and ground state.", "In a crystal of molecules, the gap in r²SCAN+rVV10 was typically 35 to 45% narrower than by G₀W₀ in our tests."], "caution": "Some of these results are doubtful; see the notes after them.", "values": {"sites": {"C1": {"Vzz_1e21_V_per_m2": 3.35, "asymmetry": 0.07}, "C2": {"Vzz_1e21_V_per_m2": 2.96, "asymmetry": 0.03}, "C3": {"Vzz_1e21_V_per_m2": 3.55, "asymmetry": 0.13}, "C4": {"Vzz_1e21_V_per_m2": 2.15, "asymmetry": 0.71}, "C5": {"Vzz_1e21_V_per_m2": 2.1, "asymmetry": 0.7}, "C6": {"Vzz_1e21_V_per_m2": 3.33, "asymmetry": 0.12}, "C7": {"Vzz_1e21_V_per_m2": 3.72, "asymmetry": 0.38}, "C8": {"Vzz_1e21_V_per_m2": 3.74, "asymmetry": 0.33}, "H1": {"Vzz_1e21_V_per_m2": 2.91, "asymmetry": 0.06, "isotope": "2H", "quadrupole_coupling_size_MHz": 0.201, "highest_NQR_line_MHz": 0.154}, "H2": {"Vzz_1e21_V_per_m2": 2.93, "asymmetry": 0.06, "isotope": "2H", "quadrupole_coupling_size_MHz": 0.202, "highest_NQR_line_MHz": 0.155}, "H3": {"Vzz_1e21_V_per_m2": 2.83, "asymmetry": 0.03, "isotope": "2H", "quadrupole_coupling_size_MHz": 0.196, "highest_NQR_line_MHz": 0.148}, "H4": {"Vzz_1e21_V_per_m2": 3.3, "asymmetry": 0.17, "isotope": "2H", "quadrupole_coupling_size_MHz": 0.228, "highest_NQR_line_MHz": 0.181}, "H5": {"Vzz_1e21_V_per_m2": 2.81, "asymmetry": 0.07, "isotope": "2H", "quadrupole_coupling_size_MHz": 0.194, "highest_NQR_line_MHz": 0.149}, "H6": {"Vzz_1e21_V_per_m2": 3.16, "asymmetry": 0.16, "isotope": "2H", "quadrupole_coupling_size_MHz": 0.218, "highest_NQR_line_MHz": 0.173}, "H7": {"Vzz_1e21_V_per_m2": 3.25, "asymmetry": 0.16, "isotope": "2H", "quadrupole_coupling_size_MHz": 0.225, "highest_NQR_line_MHz": 0.178}, "H8": {"Vzz_1e21_V_per_m2": 3.13, "asymmetry": 0.17, "isotope": "2H", "quadrupole_coupling_size_MHz": 0.216, "highest_NQR_line_MHz": 0.172}, "N1": {"Vzz_1e21_V_per_m2": -5.37, "asymmetry": 0.36, "Vzz_axis": "at 87° to the line to its nearest atom, an H", "isotope": "14N", "quadrupole_coupling_size_MHz": 2.65, "highest_NQR_line_MHz": 2.23}, "N2": {"Vzz_1e21_V_per_m2": -5.82, "asymmetry": 0.35, "Vzz_axis": "at 86° to the line to its nearest atom, an H", "isotope": "14N", "quadrupole_coupling_size_MHz": 2.87, "highest_NQR_line_MHz": 2.41}, "S1": {"Vzz_1e21_V_per_m2": 17.8, "asymmetry": 0.96, "isotope": "33S", "quadrupole_coupling_size_MHz": 29.9, "highest_NQR_line_MHz": 17.1}, "S2": {"Vzz_1e21_V_per_m2": 18.5, "asymmetry": 0.85, "isotope": "33S", "quadrupole_coupling_size_MHz": 31.1, "highest_NQR_line_MHz": 17.3}}}, "structure": {"cell": {"a": 4.089, "b": 13.929, "c": 14.937, "beta": 96.92}, "sites": [["C", "4e", 0.0078, 0.1068, 0.2542], ["C", "4e", 0.0549, 0.1956, 0.7588], ["C", "4e", 0.0832, 0.7435, 0.6736], ["C", "4e", 0.1088, 0.6565, 0.1754], ["C", "4e", 0.1468, 0.1541, 0.1859], ["C", "4e", 0.1712, 0.2458, 0.6886], ["C", "4e", 0.2518, 0.6026, 0.1041], ["C", "4e", 0.2692, 0.0968, 0.1136], ["H", "4e", -0.0002, 0.5294, 0.2483], ["H", "4e", 0.0735, 0.1182, 0.7617], ["H", "4e", 0.1768, 0.7037, 0.6198], ["H", "4e", 0.1687, 0.2045, 0.0212], ["H", "4e", 0.2878, 0.2073, 0.6379], ["H", "4e", 0.3603, 0.1015, 0.9835], ["H", "4e", 0.4309, 0.5001, 0.1947], ["H", "4e", 0.4829, 0.0242, 0.5824], ["N", "4e", 0.2723, 0.1388, 0.0343], ["N", "4e", 0.3848, 0.5181, 0.1282], ["S", "4e", 0.2347, 0.6456, 0.9987], ["S", "4e", 0.4013, 0.5165, 0.6337]], "relaxed_in": "r²SCAN+rVV10", "starting_structure": "a measured one from the Crystallography Open Database"}, "ground_state": {"method": "r²SCAN+rVV10", "program": "dft", "energy_above_hull_meV_per_atom": 162, "magnetic_order": "none"}, "notes_on_the_results": {"notes": ["By Löwdin's projections, N1's p orbital along the axis of Vzz holds 1.56 electrons, and the two across it 1.29 each on average; N2's p orbital along the axis of Vzz holds 1.57 electrons, and the two across it 1.29 each on average. These counts move charge from anions to cations, so they compare only between sites with like neighbours, and to about 0.03 electron. In our tests such counts followed large changes of a gradient, but not always those of about 10%.", "Where the asymmetry is near 1, Vzz's sign and axis say little.", "The remaining notes are on the crystal's structure and ground state.", "Its volume ends 6% smaller than in the measured structure from which it began. The calculation leaves out thermal and zero-point expansion."]}, "run_times": {"this_property": ["r²SCAN+rVV10 single point with electric field gradients (80 atoms, 48 k-points): 46 s on 16 vCPUs (Intel Xeon).", "r²SCAN+rVV10 single point (80 atoms, 48 k-points): 46 s on 16 vCPUs (Intel Xeon).", "Together these used 25 vCPU-minutes."]}}